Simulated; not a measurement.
{"formula": "Ag5Zn4", "space_group": "I4/mmm", "property": "relaxed structure and formation energy", "method": {"name": "r²SCAN", "program": "dft", "known_error": "On alloys and other crystals with few anions or none in our tests, it missed measured formation enthalpies by 0.05 eV per atom and volumes by 1.5% on average. Its competing phases and elements may have used any of our builds. Put on one zero, their energies agreed within 0.13 meV per atom in nine of ten, but about one magnetic run in fifty ended in another state."}, "notes": ["DFT took every step of the relaxation. No distortion of lower symmetry was looked for, except any that an order of spins or orbitals brings, so the crystal may be unstable against one.", "The hull is built from a list of measured and predicted phases of these elements, in the same method. Most of those were relaxed by a learned potential and then loosely by DFT, which in a few left the potential's cell as it was.", "In our tests the cohesive energies of 22 transition metals missed by 0.4 eV per atom on average, and a compound carries its elements' errors in proportion.", "The states at the Fermi level are averaged over about 0.1 eV.", "A label such as Ag1 counts that element's sites, in the structure's order.", "The formation energy is relative to fcc Ag and hcp Zn."], "structure": {"cell": {"a": 9.075, "c": 3.45}, "sites": [["Ag", "2a", 0, 0, 0], ["Ag", "8i", 0.3228, 0, 0], ["Zn", "8h", 0.3298, 0.3298, 0]], "relaxed_in": "r²SCAN", "before_relaxation": {"source": "a calculated one from the Alexandria database", "space_group": "Immm", "cell": {"a": 3.588, "b": 9.018, "c": 9.136}, "sites": [["Ag", "2a", 0, 0, 0], ["Ag", "4g", 0, 0.3255, 0], ["Ag", "4i", 0, 0, 0.3221], ["Zn", "8l", 0, 0.3302, 0.3311]]}}, "values": {"formation_energy_eV_per_atom": -0.019, "energy_above_hull_meV_per_atom": 26, "cohesive_energy_eV_per_atom": 2.27, "band_gap_eV": 0.0, "states_at_fermi_level_per_eV_per_atom": 0.24, "unenhanced_sommerfeld_coefficient_mJ_per_K2_per_mol_of_atoms": 0.56, "density_g_per_cm3": 9.36, "volume_Å3_per_atom": 15.78, "magnetic_order": "none", "dimensions_of_bonding": 3, "is_polar": false, "nearest_neighbours_Å": {"Zn–Zn": 2.68, "Ag–Zn": 2.7}, "neighbours": {"Ag1": "8 Zn at 2.78 Å and 4 Ag at 2.93 Å [cuboctahedron]", "Ag2": "6 Zn (4 at 2.70 and 2 at 2.99 Å) and 6 Ag (4 at 2.85, 1 at 2.93 and 1 at 3.22 Å)", "Zn": "4 Zn (2 at 2.68 and 2 at 3.09 Å) and 8 Ag (4 at 2.70, 2 at 2.78 and 2 at 2.99 Å)"}, "lowest_mixture_of_other_formulas": [{"formula": "Ag6Zn7", "space_group": "R-3m", "share_of_atoms": 0.542, "formation_energy_eV_per_atom": -0.052, "structure_is_from": "Alexandria"}, {"formula": "Ag2Zn", "space_group": "P-62m", "share_of_atoms": 0.458, "formation_energy_eV_per_atom": -0.038, "structure_is_from": "Alexandria"}], "energy_above_that_mixture_meV_per_atom": 26}, "notes_on_the_results": {"notes": ["The crystal's relaxation began in space group Immm with 9 atoms in the primitive cell, and ended within 0.03 Å of the higher symmetry of space group I4/mmm.", "Another structure of this formula, one from Alexandria in space group Immm, lies 1 meV per atom above the crystal, which counts as a tie, and has nearly the same volume.", "No lower state came from starting with parallel spins."]}, "run_times": {"relaxation_and_ground_state": ["The learned potential PET-MAD, first guess at the structure, which DFT may not use (9 atoms): 12 s on 4 vCPUs (Intel Xeon).", "r²SCAN single point, 8 runs (9 atoms): from 9 s (288 k-points, light settings) to 18 s (288 k-points, spin-polarised, light settings) on 4 vCPUs (AMD EPYC), summing to 1.8 min.", "r²SCAN relaxation, 4 runs (9 atoms): from 13 s (288 k-points, 9 steps) to 25 s (640 k-points, 9 steps) on 16 vCPUs (AMD EPYC), summing to 78 s.", "r²SCAN relaxation (9 atoms, 135 k-points, 5 steps): 15 s on 4 vCPUs (AMD EPYC).", "r²SCAN single point with band energies (9 atoms, 324 k-points, bands at 231 k-points): 10 s on 16 vCPUs (AMD EPYC).", "Together these used 33 vCPU-minutes."]}}